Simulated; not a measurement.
{"formula": "HfSnO4", "space_group": "I-4m2", "property": "core-level binding energy in X-ray photoemission", "of": {"line": "O 1s"}, "method": {"name": "HSE06 without the valence electrons' spin–orbit coupling, with a core electron taken out of one atom in a supercell of 54 atoms, and the valence electrons relaxed (ΔSCF)", "program": "dft", "known_error": "In our tests without moments, this calculation in HSE06 missed 25 measured lines of B to Ti by 0.45 eV on average, mostly on the low side."}, "notes": ["The hole leaves the supercell charged. The DFT code adds 0.60 eV for its periodic images, with the electrons' permittivity of 3.8 that it gives in r²SCAN.", "Counted from the valence band's top, an energy tells as much of that top as of the atom's charge, and a spectrum that is counted from the Fermi level would lie higher.", "The sites of O are numbered as the structure lists them, and a value without a site is the mean over its atoms.", "The energies are the calculation's own, with no measured line to set their scale. In the supercell, the DFT code's search for a lower state of the electrons was off. Satellites, vibrations and surfaces are left out.", "The remaining notes are on the crystal's structure and ground state.", "The gap in r²SCAN is typically 20 to 30% too narrow, by our tests."], "values": {"binding_energy_from_the_valence_band_top_eV": 526.43, "binding_energy_from_the_valence_band_top_by_site_eV": {"O1": 526.37, "O2": 526.49}, "counted_from": "the valence band's top"}, "structure": {"cell": {"a": 3.962, "c": 10.615}, "sites": [["Hf", "2a", 0, 0, 0], ["Sn", "2c", 0, 0.5, 0.25], ["O", "4e", 0, 0, 0.202], ["O", "4f", 0, 0.5, 0.0521]], "relaxed_in": "r²SCAN", "starting_structure": "a calculated one from the Alexandria database"}, "ground_state": {"method": "r²SCAN", "program": "dft", "energy_above_hull_meV_per_atom": 75, "magnetic_order": "none"}, "notes_on_the_results": {"notes": ["The same calculation in plain r²SCAN gives a mean of 527.85 eV. Part of that difference is the core's own, and alike in all of the element's crystals.", "The energies include +0.08 eV, by which a finer search of the k-points moves their zero in the ground state's own functional.", "The remaining notes are on the crystal's structure and ground state.", "Another structure of this formula, one from Alexandria in space group I4_1md, lies 26 meV per atom below the crystal."]}, "run_times": {"this_property": ["HSE06 single point (6 atoms, 72 k-points): 11 s on 16 vCPUs (Intel Xeon).", "r²SCAN DFPT permittivity and Born charges with their ground state (6 atoms, 128 k-points, further k-points of its own for the field's response): 11 s on 4 vCPUs (Intel Xeon).", "pydefect, image-charge correction: 2 s on 4 vCPUs (Intel Xeon).", "HSE06 ΔSCF core-level binding energy from a ground state and a spin-polarised core-hole run, 2 runs (54 atoms, 2×2×2 k-mesh): 14 to 34 min each on 16 vCPUs.", "r²SCAN single point (6 atoms, 72 k-points): 4 s on 4 vCPUs (Intel Xeon).", "r²SCAN ΔSCF core-level binding energy from a ground state and a spin-polarised core-hole run, 2 runs (54 atoms, 2×2×2 k-mesh): 53 to 70 s each on 16 vCPUs (Intel Xeon).", "Together these used 13 vCPU-hours."]}}